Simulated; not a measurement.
{"formula": "Th2SbON", "space_group": "I-4m2", "property": "refractive index and optical absorption", "method": {"name": "r²SCAN by independent particles, moved to HSE06's gap, without excitons, local fields, phonons or spin–orbit coupling", "program": "our DFT code", "known_error": "In our tests on 54 crystals with direct gaps over 1.2 eV, it missed the refractive index measured below the gap by 3% on average, while Abbe numbers were about a quarter too high, and absorption near the edge was often only half the measured."}, "notes": ["If p, d or f levels of Sb form a band edge, spin–orbit coupling mixes them, which can brighten a weak or forbidden transition, though not one that parity forbids, and can shrink the spread between polarisations.", "The remaining notes are on the crystal's structure and ground state.", "With spin–orbit coupling a gap in r²SCAN is usually too narrow, so it needn't be nearer the real one than the gap without."], "caution": "Some of these results are doubtful; see the notes after them.", "values": {"refractive_index_at_long_wavelengths": 3.51, "electronic_permittivity": 12.3, "refractive_index_at_589_nm": 3.31, "refractive_index_at_589_nm_by_polarisation": {"across c": 3.05, "along c": 3.82}, "birefringence_at_long_wavelengths": 0.574, "birefringence_at_589_nm": 0.776, "abbe_number": null, "onset_of_direct_absorption_at_1_per_μm_eV": 1.05, "onset_above_band_gap_eV": 0.06, "onset_of_direct_absorption_at_10_per_μm_eV": 1.27, "direct_absorption_at_589_nm_per_μm": 11, "efficiency_of_an_ideal_solar_cell_0.5_μm_thick_by_direct_absorption_percent": 29.5}, "structure": {"cell": {"a": 4.051, "c": 12.916}, "sites": [["Th", "4e", 0, 0, 0.3449], ["Sb", "2a", 0, 0, 0], ["O", "2c", 0, 0.5, 0.25], ["N", "2d", 0, 0.5, 0.75]], "relaxed_in": "r²SCAN", "starting_structure": "a calculated one from the Alexandria database"}, "ground_state": {"method": "r²SCAN", "program": "our DFT code", "energy_above_hull_meV_per_atom": 8, "magnetic_order": "none"}, "repeats": [{"of": "an absorption spectrum", "report": ["Where the record gives no value, any figure that this repeat has for it isn't a value either.", "Optical spectrum by independent particles, in VASP with r²SCAN, on the structure that r²SCAN relaxed in our DFT code, without excitons, local fields, phonons or spin–orbit coupling. It takes from our DFT code what the highest bands add to ε₁. VASP's own direct gap at our DFT code's k-point is 0.81 eV, against 0.80 in our DFT code. VASP's spectrum is moved to the first run's gaps in HSE06, which weren't repeated here. VASP's usual k-meshes left some of the spectrum's values unsettled, so they are all from a denser run.", "It gives: Kane energy of the transition across the least direct gap, 0.85 eV; photon energy at which absorption reaches 1 per μm, 1.09 eV; height of the onset of absorption above the band gap, 0.10 eV; refractive index at 589 nm, 3.24; electronic permittivity by independent particles, 12.23.", "What follows moves so much on a coarser k-mesh that VASP's result doesn't count as converged, and so it is set aside: absorption coefficient at 589 nm, 12.16 per μm (14.32 per μm on the coarser); spread of the onset of absorption between polarisations, 0.94 eV (0.86 eV on the coarser); birefringence at 589 nm, 0.780 (0.741 on the coarser); long-wave birefringence by independent particles, 0.560 (0.540 on the coarser); limiting solar efficiency of a film 500 nm thick, 28.9% (28.1% on the coarser)."]}], "notes_on_the_results": {"notes": ["Every transition is moved up by 0.21 eV, which makes the least direct gap 1.02 eV, as in HSE06. The band gap in HSE06 is 0.99 eV, and without phonons nothing is absorbed between the two.", "The transition across r²SCAN's least direct gap, at Γ, is weak: its Kane energy 2|p|²/m is 0.84 eV, as a mean over polarisations (1.3 across c and 0.00 along c). That is summed over the 2 transitions within about 0.03 eV of the lowest. The first transition at that point whose mean Kane energy is 1 eV or more lies 0.64 eV higher.", "Some polarisation reaches 1 per μm at 1.04 eV, and at 2.06 eV all of them do, a spread of 1.02 eV. By axis, it is first reached at 1.04 eV across c and 2.06 eV along c.", "Up to 8 eV, the mean ε₂, smoothed by 0.1 eV, has peaks of 8.5 at 1.4 eV, 10 at 3.0 eV, 16 at 4.0 eV and 8.2 at 6.1 eV.", "Light of 589 nm lies above the direct gap, so the index there is the real part of a complex one, which we haven't tested and which can change fast with the wavelength. The mean index rises by 0.5222 from 656 to 486 nm, for an Abbe number of 4.4, which doesn't count, since the crystal absorbs at or near those wavelengths.", "Sunlight (AM1.5G) offers 48.8 mA/cm² above the band gap of 0.99 eV, of which a film 500 nm thick on a mirror, with no reflection at its front, absorbs 45.8. With only the radiative loss of a perfect absorber with that gap, a film's efficiency would be 29.5%.", "Spin–orbit coupling, which is left out, narrows the least direct gap by 0.31 eV, and may move the onsets by as much. A solar cell's efficiency could be far from this one.", "The onsets share the error of HSE06's gap. In our tests on 27 semiconductors to which it gave under 1 eV, HSE06 missed the measured gap by 0.2 eV on average.", "The remaining notes are on the crystal's structure and ground state.", "The crystal lies 8 meV per atom above another structure of this formula, one from our own calculations in space group Cmme.", "Without spin–orbit coupling, a narrow gap in r²SCAN of a compound of Sb, Te, Hg or Tl can be too wide as well as too narrow."]}, "run_times": {"this_property": ["Our DFT code, HSE06 single point with band energies (5 atoms, 147 k-points, bands at 5 k-points): 12 s on 16 vCPUs (AMD EPYC).", "Our DFT code, r²SCAN single point with independent-particle optics (5 atoms, 288 k-points, 144-point k-mesh for the optics, 70 bands, k·p interpolation between the k-points): 44 s on 4 vCPUs (Intel Xeon).", "Our DFT code, r²SCAN single point with independent-particle optics (5 atoms, 288 k-points, 1 k-point for the optics, 32 empty bands): 19 s on 4 vCPUs (Intel Xeon).", "Together these used 7.4 vCPU-minutes."]}}